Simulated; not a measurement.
{"formula": "Ta3O7F", "space_group": "Cmmm", "property": "elastic stiffness", "method": {"name": "r²SCAN, from the stresses under strains of about 1% with the atoms relaxed, at 0 K", "program": "dft", "known_error": "In our tests of r²SCAN on semiconductors and insulators without moments, the bulk modulus was typically 6% from the measured one (167 crystals), and the shear modulus 4%, mostly too high (57)."}, "notes": ["The constants are the independent ones, in Voigt's notation, with x along a and y in the plane of a and b.", "The first three moduli are a polycrystal's, as Hill's means of Reuss's and Voigt's bounds, and they give the sound speeds and the Debye temperature. The hydrostatic bulk modulus is a single crystal's, in the limit of zero pressure. The minimum conductivity is Cahill's estimate of what vibrations alone would carry in the same solid fully disordered, at high temperature, and isn't the crystal's.", "An elastically stable crystal can still have unstable vibrations.", "The values leave out spin–orbit coupling.", "The remaining notes are on the crystal's structure and ground state.", "The gap in r²SCAN is typically 20 to 30% too narrow, by our tests."], "caution": "The crystal's structure or ground state is in some doubt; see the notes after the results.", "structure": {"cell": {"a": 6.443, "b": 10.71, "c": 3.843}, "sites": [["Ta", "2a", 0, 0, 0], ["Ta", "4i", 0, 0.302, 0], ["O", "2d", 0, 0, 0.5], ["O", "4j", 0, 0.3147, 0.5], ["O", "8p", 0.1913, 0.1463, 0], ["F", "2b", 0.5, 0, 0]], "relaxed_in": "r²SCAN", "starting_structure": "a calculated one from the Materials Project"}, "values": {"bulk_modulus_GPa": 256, "shear_modulus_GPa": 128, "young_modulus_GPa": 330, "poisson_ratio": 0.29, "elastically_stable": true, "elastic_constants_GPa": {"C11": 449, "C12": 197, "C13": 64.3, "C22": 478, "C23": 50.2, "C33": 764, "C44": 73.1, "C55": 71.8, "C66": 132}, "density_g_per_cm3": 8.44, "hydrostatic_bulk_modulus_GPa": 254, "bulk_modulus_bounds_GPa": [254, 257], "shear_modulus_bounds_GPa": [109, 147], "universal_anisotropy_index": 1.8, "bulk_over_shear_modulus": 1.99, "young_moduli_along_x_y_z_GPa": [365, 390, 753], "linear_compressibilities_along_x_y_z_per_TPa": [1.47, 1.37, 1.1], "longitudinal_sound_speed_km_per_s": 7.11, "transverse_sound_speed_km_per_s": 3.9, "mean_sound_speed_km_per_s": 4.35, "debye_temperature_K": 564, "minimum_lattice_thermal_conductivity_W_per_m_K": 1.6}, "ground_state": {"method": "r²SCAN", "program": "dft", "energy_above_hull_meV_per_atom": 0, "magnetic_order": "none"}, "notes_on_the_results": {"notes": ["The remaining notes are on the crystal's structure and ground state.", "Learned potentials relaxed some other structures of this formula and put them higher, and DFT didn't calculate them, so one may still be lower."]}, "run_times": {"this_property": ["r²SCAN relaxation in a fixed cell for the elastic constants, 5 runs (11 atoms, 144 k-points): from 8 s (4 steps) to 50 s (6 steps) on 4 vCPUs, summing to 2.1 min.", "r²SCAN relaxation in a fixed cell for the elastic constants, 2 runs (11 atoms, 144 k-points, 5 steps): 8 s each on 16 vCPUs (AMD EPYC).", "Together these used 13 vCPU-minutes."]}}